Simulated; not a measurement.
{"formula": "Ti5Pd6Sn", "space_group": "Immm", "property": "Mössbauer parameters", "of": {"nucleus": "119Sn"}, "method": {"name": "r²SCAN", "program": "dft", "known_error": "In our tests its isomer shifts missed 27 measured ones by 0.12 mm/s on average, and its splittings were typically a quarter off, and too large for tin(II)."}, "notes": ["The parameters are for atoms at rest. Velocities are for the γ ray of 23.87 keV. The splitting has the sign of eQVzz, for the excited level's tabulated quadrupole moment Q of −132 mb (Stone, IAEA, INDC(NDS)-0833, 2021).", "The hyperfine field rests on the calculated magnetic order, leaves out its orbital and dipolar parts, and isn't given as a value. At Sb in Pd₂MnSb it was 15% too large (Phys. Rev. C 13, OSTI 7362589).", "The isomer shift is against CaSnO₃ or SnO₂, from the density at the nucleus by a straight line that is fitted to the measured shifts of 27 sites. How well it ranks similar crystals hasn't been tested.", "Spin–orbit coupling is left out, which can move the gradients at and beside Sn. In our tests it moved some heavy elements' by next to nothing, and Bi's in Bi₂Se₃ by over half.", "The gradients are those of the magnetic state, whose order, uneven filling of the orbitals or slight distortion can give a site a gradient or an asymmetry that the structure's symmetry forbids.", "The remaining notes are on the crystal's structure and ground state.", "r²SCAN can give a metal moments that are too large, or that the real one lacks, and can choose the wrong order."], "caution": "The crystal's structure or ground state is in some doubt; see the notes after the results.", "values": {"sites": {"Sn": {"isomer_shift_mm_per_s": 1.55, "quadrupole_splitting_mm_per_s": -0.81, "Vzz_1e21_V_per_m2": 9.7, "asymmetry": 0.21, "Vzz_axis": "along b", "contact_hyperfine_field_T": null}}}, "structure": {"cell": {"a": 4.059, "b": 7.695, "c": 12.175}, "sites": [["Ti", "2a", 0, 0, 0], ["Ti", "4i", 0, 0, 0.3242], ["Ti", "4j", 0.5, 0, 0.1629], ["Pd", "4h", 0, 0.2533, 0.5], ["Pd", "8l", 0, 0.2496, 0.1694], ["Sn", "2d", 0.5, 0, 0.5]], "relaxed_in": "r²SCAN", "starting_structure": "a calculated one from the Alexandria database"}, "ground_state": {"method": "r²SCAN", "program": "dft", "energy_above_hull_meV_per_atom": 45, "magnetic_order": "ferromagnetic", "kind_of_order_is_decided_in_this_method": false}, "notes_on_the_results": {"notes": ["At Sn the calculation gives a contact hyperfine field of −13.5 T, counted as positive along the crystal's net spin moment.", "By Löwdin's projections, Sn's valence shell holds 1.41 s and 3.16 p electrons, of which the p orbital along the axis of Vzz holds 0.98 electrons, and the two across it 1.09 each on average. These counts move charge from anions to cations, so they compare only between sites with like neighbours, and to about 0.03 electron. In our tests an imbalance of under 0.2 electron followed the gradient poorly. In a few test crystals an s electron was worth about +3.6 mm/s of shift, and a p electron −0.4.", "The remaining notes are on the crystal's structure and ground state.", "The magnetic order is undecided, since the lowest states are too close to rank with confidence."]}, "run_times": {"this_property": ["r²SCAN single point with electric field gradients, 2 runs (12 atoms, spin-polarised): 25 s (540 k-points) and 43 s (1,080 k-points) on 16 vCPUs (AMD EPYC).", "r²SCAN single point (12 atoms, 576 k-points, spin-polarised): 47 s on 16 vCPUs (AMD EPYC).", "Together these used 31 vCPU-minutes."]}}